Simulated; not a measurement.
{"formula": "Cs3AgCo2Br8", "space_group": "P-3m1", "property": "effective masses", "method": {"name": "r²SCAN+U+rVV10 without spin–orbit coupling or phonons, as the bare bands' conductivity masses, averaged over each edge's carriers at 300 K", "program": "The DFT code and BoltzTraP2 26.3.1"}, "notes": ["A carrier's mass is the harmonic mean over directions.", "The distance to the next band is the least at one k-point, among the states within 0.1 eV of the edge.", "The masses are averaged over magnetic domains.", "The moments are held in their order, which a real crystal may have lost at 300 K. Another order, even of nearly the same energy, can halve or double a heavy mass.", "These masses can depend strongly on the U, and with the same U two codes differed by a quarter in one of our tests. Real carriers in such a crystal may hop as small polarons, which are left out.", "The remaining notes are on the crystal's structure and ground state.", "In our tests on five chlorides and bromides, the gap in r²SCAN with a U was up to 1.5 eV too narrow.", "r²SCAN+U+rVV10 can choose the wrong magnetic order, or give one to a crystal that really has none."], "caution": "Some of these results are doubtful; see the notes after them.", "structure": {"cell": {"a": 7.566, "c": 9.86}, "sites": [["Cs", "1a", 0, 0, 0], ["Cs", "2d", "1/3", "2/3", 0.3746], ["Ag", "1b", 0, 0, 0.5], ["Co", "2d", "1/3", "2/3", 0.7849], ["Br", "2d", "1/3", "2/3", 0.0244], ["Br", "6i", 0.1641, 0.8359, 0.6864]], "relaxed_in": "r²SCAN+U+rVV10 (U = 2.3 eV on Co)", "starting_structure": "a calculated one from the Alexandria database"}, "values": {"electron_mass_mₑ": 5.8, "electron_masses_by_direction_mₑ": {"in the ab plane": 4.4, "along c": 16}, "electron_density_of_states_mass_mₑ": 3.7, "effective_density_of_conduction_states_at_300_K_per_cm3": 1.8e+20, "distance_to_the_next_conduction_band_of_its_spin_eV": 0.11, "hole_mass_mₑ": 2.1, "hole_masses_by_direction_mₑ": {"in the ab plane": 1.4, "along c": 49}, "hole_density_of_states_mass_mₑ": 3.8, "effective_density_of_valence_states_at_300_K_per_cm3": 1.9e+20, "distance_to_the_next_valence_band_of_its_spin_eV": 0.15}, "ground_state": {"method": "r²SCAN+U+rVV10", "program": "dft", "energy_above_hull_meV_per_atom": 31, "magnetic_order": "antiferromagnetic"}, "notes_on_the_results": {"notes": ["The magnetic cell is twice as large as the crystal's primitive cell. That folds the bands, so the next band can be the same one, brought from another wavevector."], "on_the_method": {"known_error": "We have no test on magnets or on bands as narrow as its electrons', whose masses depend strongly on the functional and the U, and whose real carriers often hop as small polarons."}}, "run_times": {"this_property": ["r²SCAN+U+rVV10 single point with band energies, 7 runs (28 atoms, 72 k-points, spin-polarised): from 84 s (bands at 25 k-points) to 5.9 min (bands at 252 k-points) on 16 vCPUs (Intel Xeon), summing to 33 min.", "BoltzTraP2, band interpolation and Boltzmann transport (28 atoms, 20 bands, 420 irreducible k-points): 6 s on 4 vCPUs (AMD EPYC).", "Together these used 8.8 vCPU-hours."]}}